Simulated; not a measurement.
{"formula": "Y3Sc2Mg", "space_group": "P4/mmm", "property": "Bader charges", "method": {"name": "r²SCAN, with Bader's analysis of the density", "program": "our DFT code", "known_error": "In our tests on over 100 crystals, our DFT code's and VASP's mean charges of an element differed by 0.01 e in the median, and by about 0.3 e at most, in perchlorates, where our DFT code's match a calculation with all the electrons."}, "notes": ["Sites are numbered by element in the order of the structure's list, and are given only where an element's atoms differ by 0.05 e or more.", "A Bader charge is not an oxidation state: in a salt it's usually smaller, and in an alloy it also counts how the atoms share the space.", "Our own script averages the atoms' charges, and gives any maximum of the density on a bond between two like atoms of a non-metal or metalloid to those atoms.", "Electrons between the atoms, as in an electride, count as an atom's unless the density has a maximum there.", "The remaining notes are on the crystal's structure and ground state.", "r²SCAN can give a metal moments that are too large, or that the real one lacks, and can choose the wrong order."], "caution": "The crystal's structure or ground state is in some doubt; see the notes after the results.", "structure": {"cell": {"a": 3.662, "c": 12.854}, "sites": [["Y", "1a", 0, 0, 0], ["Y", "2g", 0, 0, 0.3357], ["Sc", "2h", 0.5, 0.5, 0.1706], ["Mg", "1d", 0.5, 0.5, 0.5]], "relaxed_in": "r²SCAN", "starting_structure": "a calculated one from the Alexandria database"}, "values": {"mean_charges_e": {"Y": 0.68, "Sc": -0.63, "Mg": -0.78}, "charges_of_unlike_sites_e": {"Y1": 0.56, "Y2": 0.74}, "mean_basin_volumes_Å3": {"Y": 25.7, "Sc": 32.4, "Mg": 30.6}}, "ground_state": {"method": "r²SCAN", "program": "our DFT code", "energy_above_hull_meV_per_atom": 54, "magnetic_order": "ferrimagnetic", "kind_of_order_is_decided_in_this_method": false}, "notes_on_the_results": {"notes": ["The remaining notes are on the crystal's structure and ground state.", "The magnetic order is undecided, since the lowest states are too close to rank with confidence."]}, "run_times": {"this_property": ["Our DFT code, r²SCAN single point with Bader charges (6 atoms, 512 k-points, spin-polarised): 2.5 min on 4 vCPUs (AMD EPYC)."]}}